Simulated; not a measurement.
{"property": "binding of a point defect to a dislocation", "host": "SiC", "host_structure": "zinc-blende", "dislocation": "Lomer edge dislocation", "burgers_vector": "1/2⟨110⟩, 3.08 Å long", "line": "⟨110⟩", "glide_plane": "{001}", "core": "Si core", "form": "5/7 ring (rings as seen along the line)", "defect": "interstitial C", "series": ["Interstitials at the Lomer edge dislocation (Si core) in 3C-SiC, by defect", "Interstitial C at the dislocations of 3C-SiC, by dislocation"], "definition": "The defect's energy in the perfect crystal less that at its best place found at the core, each over the same cell without it, so that a positive value means attraction. The defect is defined by the atoms added and removed, and may take any shape. The main value has the Fermi level at the middle of each method's own gap, and on each side the charge that HSE06 makes stable there, among those found. The cores' own bands keep their filling.", "cell": "A periodic cell of 560 atoms, 12.3 Å long along the line, has two straight dislocations of opposite sign. Each lies 15 Å from the nearest other, and the cell was strained to cancel its mean stress, except along the line. The two cores are chemically unlike. One dislocation takes the defect.", "method": "Plane-wave PAW DFT in our DFT code, at 0 K, with no vibrations or spin–orbit coupling. Every run has a cutoff of 330 eV (the middle of its fade, and below the program's default for many elements) and Gaussian smearing of 0.01 eV. r²SCAN relaxed the structures, at its own lattice. The values in HSE06 and a dielectric-dependent r²SCAN hybrid (15.3% exact exchange, which is 1/ε∞ in r²SCAN) are single points on those. Each supercell's energy follows our DFT code's search for lower electronic states, magnetic ones included. The reference is a perfect supercell of 576 atoms with the same length along the line. Forces are under 0.02 eV/Å, at the k-point (¼, ¼, ¼). Charged cells have Kumagai and Oba's correction, with r²SCAN's static permittivity (a mean of 9.8), and the two cells are aligned by the potential at the atoms farthest from the cores. A charge counts only where our own test finds its carriers bound to the defect, and not spread through the cell or along a core. A carrier that only a hybrid's own relaxation would trap is missed.", "search": "At the core the learned potential PET-MAD made 88 relaxations, from unlike hollows and other places and from random leaps. At each charge of the main search another learned potential relaxed 68 starts. In 176 more in all, the interstitial had changed places with a near atom. DFT relaxed 20 structures: the lowest of those, and at other charges its own lowest and some with a bond opened. The perfect crystal was searched likewise, with 10 in DFT.", "known_errors": "This kind of calculation missed its small check against measurements. In Si, r²SCAN binds neutral O 44% and neutral B 90% more strongly than measured, and neutral Au 53% more weakly, though measurements average over sites. A weaker check of sites, mostly against images of nitride alloys, passed with 9 of 10: in eight cases in GaN, AlN and diamond (four from one experiment) r²SCAN puts the solute on the observed side of the core, as its size alone would, and in GaN it picks the dislocation that gathers more Al, but not the one that gathers more Mg. Binding energies in other hosts, and the charge levels, are unchecked. In 15 repeats, a cell with 1.8 times the atoms changed r²SCAN's binding by 0.025 eV (3%) on average, and by up to 0.08 eV (20%) for a charged dopant in GaAs. In 5, a longer line changed it by 0.016 eV (1%) on average. In 29 random cases, two searches from different seeds, one twice as wide and neither with exchanges of atoms, gave main values within 0.05 eV in 25. For a vacancy and an interstitial in SiC they differed by 0.6 and 0.7 eV (19 and 66%). In 6 cases the energy at some charge differed by over 0.1 eV, so the other charges and the levels are less sure. On 67 bindings in 14 semiconductors, r²SCAN in VASP differed by 0.024 eV (2%) on average, and at most by 0.18 eV (43%), for Cu in InP. That leaves out five in which VASP ended in another spin state, and those in which it gave no value. In 58 tests of r²SCAN, PBEsol and RPBE on small cells, these settings gave forces within 0.5% of those at 600 eV with the default cores.", "doubts": ["Some of these results are doubtful; see the notes after them."], "charge": {"at_the_core": 1, "in_the_perfect_crystal": 1}, "binding_energy_eV": {"r²SCAN": 3.97, "HSE06": 3.96, "dielectric-dependent r²SCAN hybrid": 4.06}, "agreement": "All find attraction. They span 0.10 eV, or 3% of their mean size.", "by_charge": {"+2": {"r²SCAN at the core": "a central C with 1 C + 1 Si at 1.26–1.86 Å, 0.0 μB", "r²SCAN in the perfect crystal": "2 C at 0.62–0.65 Å from the defect's middle, 0.0 μB", "binding_eV": {"r²SCAN": 3.68, "HSE06": 3.74}}, "+1": {"r²SCAN at the core": "a central C with 1 C + 1 Si at 1.32–1.83 Å, 1.0 μB", "r²SCAN in the perfect crystal": "2 C at 0.65–0.67 Å from the defect's middle, 1.0 μB", "binding_eV": {"r²SCAN": 3.97, "HSE06": 3.96}}, "0": {"r²SCAN at the core": "a central C with 1 C + 1 Si at 1.38–1.78 Å, 2.0 μB", "r²SCAN in the perfect crystal": "2 C at 0.69 Å from the defect's middle, 2.0 μB", "binding_eV": {"r²SCAN": 4.37, "HSE06": 4.4}}, "−1": {"r²SCAN at the core": "a central C with 1 C + 1 Si at 1.43–1.77 Å, 1.0 μB, but not stable while the clean core is neutral, so the core itself may hold these carriers", "r²SCAN in the perfect crystal": "not calculated"}, "−2": {"r²SCAN at the core": "leaves electrons in a band", "r²SCAN in the perfect crystal": "leaves electrons in a band"}}, "charge_levels": {"about": "Transitions between the charges that count, in eV above the perfect crystal's valence edge, so with no shallow, hydrogen-like ones. HSE06 has only the charges that r²SCAN makes stable in or near its gap, at the core or in the crystal. The core's are given only within the window in which the clean core stays neutral, as judged by the clean array's bands and by opening a bond to trap two carriers.", "r²SCAN": {"crystal's_gap": 1.72, "in_the_perfect_crystal": {"+2/+1": 0.69, "+1/0": 1.31}, "window": [0.34, 1.66], "at_the_core": {"+2/+1": 0.4, "+1/0": 0.91}, "binding_eV_with_the_Fermi_level_at_the_window's_ends": [3.68, 4.37]}, "HSE06": {"crystal's_gap": 2.23, "in_the_perfect_crystal": {"+2/+1": 1.03, "+1/0": 1.74}, "window": [0.34, 2.18], "at_the_core": {"+2/+1": 0.81, "+1/0": 1.3}, "binding_eV_with_the_Fermi_level_at_the_window's_ends": [3.74, 4.4]}}, "structures_in_r²SCAN": {"about": "Of the main states. Atoms are given in Å from the middle of the defect, with z along the line, and at the core y normal to {001}. The crystal's nearest neighbours are 1.89 Å apart. An interstitial's clean site is the six nearest atoms of the clean cell.", "clean_core": {"period_ang": 3.08, "in_6.16_ang_of_line": {"rings_of_3_4_5_or_7_atoms": {"5": 4, "7": 4}, "atoms_without_their_four_usual_neighbours": {"Si bonded to 3 C and 1 Si": 4}}, "shortest_and_longest_bonds_ang": {"Si–C": [1.8, 2.18], "Si–Si": [2.3, 2.3]}, "least_and_greatest_bond_angle_deg": [97, 129]}, "at_the_core": {"ang_from_the_core's_middle": 0.7, "side": "away from the extra half-plane (stretched)", "clean_site's_Voronoi_volume_percent_over_the_crystal's": 15.2, "electron's_potential_energy_at_the_clean_site_over_the_far_atoms'_eV": -0.41, "nearest_atoms": "a central C with 1 C + 1 Si at 1.32–1.83 Å", "host_atoms_that_moved_over_0.3_bonds": 0, "moment_added_to_the_cell_muB": 1.0, "charge_correction_eV": 0.1, "atoms": ["C 0.00 -0.01 0.00", "C -1.02 0.82 0.00", "Si 1.78 -0.42 0.00", "Si -0.63 2.04 1.62", "Si -0.63 2.04 -1.62", "Si -2.76 -0.23 0.00", "C 1.89 -1.37 1.58", "C 1.89 -1.37 -1.58", "C 2.99 0.97 0.00", "Si 0.63 -2.70 1.54", "Si 0.63 -2.70 -1.54", "C -0.61 0.77 3.05", "C -0.61 0.77 -3.05"]}, "in_the_perfect_crystal": {"nearest_atoms": "2 C at 0.65–0.67 Å from the defect's middle", "host_atoms_that_moved_over_0.3_bonds": 1, "moment_added_to_the_cell_muB": 1.0, "charge_correction_eV": 0.1, "atoms": ["C 0.53 -0.37 0.00", "C -0.54 0.38 0.00", "Si 0.08 -2.14 -0.05", "Si 2.05 0.64 0.06", "Si -1.05 0.81 1.70", "Si -1.11 0.72 -1.70", "C -1.76 -2.50 -0.02", "C 1.77 2.49 0.02", "C -0.01 0.03 3.06", "C -0.03 0.00 -3.06", "C 0.92 -2.56 1.56", "C 2.72 -0.01 -1.56", "C -0.93 2.57 -1.56", "C -2.74 0.02 1.56", "C 0.93 -2.61 -1.62", "C 2.77 -0.01 1.62", "C -0.93 2.64 1.59", "C -2.80 0.00 -1.60"]}}, "notes_on_the_results": {"doubts": ["So whatever happens over about 5 Å from a core may owe more to the cell than to a lone dislocation."]}, "run_times": ["r²SCAN relaxation of the host alone in the dipole's cell, with a search for lower electronic states, in our DFT code (560 atoms): 261 s on 16 vCPUs (AMD EPYC).", "a search of a defect's sites and shapes, with the learned potential PET-MAD, 2 runs (560 to 576 atoms): 367 to 549 s each on 16 vCPUs (Intel Xeon).", "r²SCAN relaxation of the defect in the dipole's cell, with a search for lower electronic states, in our DFT code, 20 runs (561 atoms): 20 to 133 s each on one H100.", "relaxations with a learned potential, and not DFT, 16 runs (561 to 577 atoms): 7 to 26 s each on one shared H100.", "HSE06 single point of the defect in the dipole's cell, with a search for lower electronic states, in our DFT code, 4 runs (561 atoms): 30 to 38 s each on one H100.", "HSE06 single point of the host alone in the dipole's cell, with a search for lower electronic states, in our DFT code (560 atoms): 32 s on one H100.", "r²SCAN relaxation of carriers that the clean core traps, in the dipole's cell, with a search for lower electronic states, in our DFT code, 2 runs (560 atoms): 277 to 365 s each on 16 vCPUs (AMD EPYC).", "dielectric-dependent r²SCAN hybrid single point of the defect in the dipole's cell, with a search for lower electronic states, in our DFT code (561 atoms): 43 s on one H100.", "dielectric-dependent r²SCAN hybrid single point of the host alone in the dipole's cell, with a search for lower electronic states, in our DFT code (560 atoms): 39 s on one H200.", "r²SCAN relaxation of the host alone in the perfect supercell, with a search for lower electronic states, in our DFT code (576 atoms): 245 s on 16 vCPUs (AMD EPYC).", "r²SCAN relaxation of the defect in the perfect supercell, with a search for lower electronic states, in our DFT code, 10 runs (577 atoms): 18 to 110 s each on one H100.", "HSE06 single point of the defect in the perfect supercell, with a search for lower electronic states, in our DFT code, 3 runs (577 atoms): 29 to 35 s each on one H100.", "HSE06 single point of the host alone in the perfect supercell, with a search for lower electronic states, in our DFT code (576 atoms): 29 s on one H200.", "dielectric-dependent r²SCAN hybrid single point of the defect in the perfect supercell, with a search for lower electronic states, in our DFT code (577 atoms): 46 s on one H100.", "dielectric-dependent r²SCAN hybrid single point of the host alone in the perfect supercell, with a search for lower electronic states, in our DFT code (576 atoms): 36 s on one H200."]}